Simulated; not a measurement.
{"formula": "C10H8N6Se2Zn", "space_group": "Cmce", "property": "one free layer's structure and bands, and the energy to peel it off the crystal", "method": {"name": "r²SCAN+rVV10, with HSE06 for the gap that is marked so", "program": "dft", "known_error": "In our tests its exfoliation energies lay within the wide scatter of measurements for three crystals and 35% under the one measurement for a fourth, the gaps of 11 monolayers were on average a fifth narrower than tunnelling spectra give on a substrate (which itself narrows them), and the ionisation energies of three dichalcogenides were within 0.15 eV of the usual values on a substrate, so that with the narrow gaps their affinities came out 0.4 to 0.6 eV too large, while wide-gap BN's ionisation energy was 1.5 eV too small. Those tests were all without HSE06."}, "notes": ["X lies along the layer's a, and Y along its b.", "The layer's values leave out spin–orbit coupling.", "The shortest contact between the crystal's layers is H–Se.", "The layer was relaxed with about 14 Å of vacuum between its images, keeping its symmetry, and wasn't tested for distortions or unstable vibrations. Its cell is converged to about 0.3% by its stress, with any steps made between relaxations in fixed cells.", "The space group and the ground state are the bulk crystal's, as are the sizes of the errors in the later notes, though their warnings about the method hold for the layer too.", "The remaining notes are on the crystal's structure and ground state.", "The gap in r²SCAN+rVV10 is typically 20 to 30% too narrow, by our tests."], "caution": "Some of these results are doubtful; see the notes after them.", "values": {"exfoliation_energy_meV_per_Å2": 18.1, "exfoliation_energy_meV_per_atom": 28, "layer_band_gap_eV": 2.05, "layer_gap_is_direct": null, "layer_least_direct_gap_eV": 2.1, "layer_least_direct_gap_at": "a point 0.7 of the way from Γ to X", "layer_band_gap_hse06_eV": 2.8, "layer_ionisation_energy_eV": 5.29, "layer_electron_affinity_eV": 3.23, "layer_magnetic_order": "none", "layer_thickness_between_outermost_nuclei_Å": 8.34, "layer_strain_when_freed_percent": {"least": -3.9, "greatest": 1.8}, "layer_spacing_in_the_crystal_Å": 7.83, "shortest_contact_between_layers_Å": 2.94}, "structure": {"free_layer": {"layer_group_in_its_standard_setting": "pman", "cell": {"a": 8.94, "b": 9.037, "gamma": 90.0}, "columns": ["element", "x", "y", "height_Å"], "atoms": [["Zn", 0.0, 0.0, 0.0], ["Zn", 0.5, 0.5, 0.0], ["C", 0.75, 0.25, -3.087], ["C", 0.75, 0.75, -3.087], ["C", 0.6396, 0.321, -2.365], ["C", 0.6396, 0.679, -2.365], ["C", 0.8604, 0.179, -2.365], ["C", 0.8604, 0.821, -2.365], ["C", 0.2415, 0.5, -2.074], ["C", 0.2585, 0.0, -2.074], ["C", 0.75, 0.25, -0.415], ["C", 0.75, 0.75, -0.415], ["C", 0.25, 0.25, 0.415], ["C", 0.25, 0.75, 0.415], ["C", 0.7416, 0.0, 2.074], ["C", 0.7584, 0.5, 2.074], ["C", 0.1396, 0.179, 2.365], ["C", 0.1396, 0.821, 2.365], ["C", 0.3604, 0.321, 2.365], ["C", 0.3604, 0.679, 2.365], ["C", 0.25, 0.25, 3.087], ["C", 0.25, 0.75, 3.087], ["N", 0.1389, 0.0, -1.577], ["N", 0.361, 0.5, -1.577], ["N", 0.6439, 0.3283, -1.029], ["N", 0.6439, 0.6717, -1.029], ["N", 0.8561, 0.1717, -1.029], ["N", 0.8561, 0.8283, -1.029], ["N", 0.1439, 0.1717, 1.029], ["N", 0.1439, 0.8283, 1.029], ["N", 0.3561, 0.3283, 1.029], ["N", 0.3561, 0.6717, 1.029], ["N", 0.639, 0.5, 1.577], ["N", 0.861, 0.0, 1.577], ["H", 0.75, 0.25, -4.168], ["H", 0.75, 0.75, -4.168], ["H", 0.5455, 0.3753, -2.839], ["H", 0.5455, 0.6247, -2.839], ["H", 0.9545, 0.1247, -2.839], ["H", 0.9545, 0.8753, -2.839], ["H", 0.25, 0.25, -0.667], ["H", 0.25, 0.75, -0.667], ["H", 0.75, 0.25, 0.667], ["H", 0.75, 0.75, 0.667], ["H", 0.0455, 0.1247, 2.839], ["H", 0.0455, 0.8753, 2.839], ["H", 0.4545, 0.3753, 2.839], ["H", 0.4545, 0.6247, 2.839], ["H", 0.25, 0.25, 4.168], ["H", 0.25, 0.75, 4.168], ["Se", 0.0626, 0.5, -2.797], ["Se", 0.4374, 0.0, -2.797], ["Se", 0.5626, 0.0, 2.797], ["Se", 0.9374, 0.5, 2.797]], "relaxed_in": "r²SCAN+rVV10"}, "bulk_crystal": {"cell": {"a": 9.405, "b": 15.651, "c": 8.78}, "sites": [["Zn", "4a", 0, 0, 0], ["C", "8e", 0.25, 0.0254, 0.25], ["C", "8e", 0.25, 0.1962, 0.25], ["C", "8f", 0, 0.1194, 0.7293], ["C", "16g", 0.1728, 0.15, 0.1445], ["N", "8f", 0, 0.1021, 0.86], ["N", "16g", 0.1672, 0.0645, 0.1482], ["H", "8e", 0.25, 0.2654, 0.25], ["H", "8e", 0.25, 0.4563, 0.25], ["H", "16g", 0.1129, 0.1814, 0.0553], ["Se", "8f", 0, 0.1435, 0.5339]], "relaxed_in": "r²SCAN+rVV10", "starting_structure": "a measured one from the Crystallography Open Database"}}, "ground_state": {"method": "r²SCAN+rVV10", "program": "dft", "energy_above_hull_meV_per_atom": 270, "magnetic_order": "none"}, "notes_on_the_results": {"notes": ["The layer changes its shape when it's freed, with atoms moving by up to 0.6 Å.", "The layer's gap comes out indirect, with its valence top at X and its conduction bottom at Γ, but by under 0.1 eV, too little for the method to settle.", "In HSE06, by the DFT code, at the same positions and without spin–orbit coupling, the layer's gap is 2.80 eV, direct or nearly so. The crystal's gap in HSE06 is 3.03 eV."]}, "run_times": {"this_property": ["r²SCAN+rVV10 single point, 9 runs (54 atoms): from 10 s to 20 s (both of those: 36 k-points) on 16 vCPUs (AMD EPYC), summing to 2.2 min.", "r²SCAN+rVV10 relaxation in a fixed cell, 6 runs (54 atoms): from 23 s (9 k-points, cell with vacuum, 7 steps) to 42 s (36 k-points, 9 steps) on 16 vCPUs (AMD EPYC), summing to 3.1 min.", "r²SCAN+rVV10 single point with band energies, 5 runs (54 atoms, 9 k-points, cell with vacuum): from 24 s (bands at 12 k-points) to 38 s (bands at 27 k-points) on 16 vCPUs, summing to 2.7 min.", "HSE06 single point with band energies, 2 runs (54 atoms): 34 s (3×3×3 k-mesh, bands at 4 k-points) and 45 s (4 k-points, bands at 2 k-points, cell with vacuum) on 32 vCPUs (AMD EPYC).", "Together these used 2.8 vCPU-hours."]}}